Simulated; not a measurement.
{"formula": "Ti2I3Cl", "space_group": "Pmn2_1", "property": "refractive index and optical absorption", "method": {"name": "r²SCAN+U+rVV10 by independent particles, moved to HSE06's gap, without excitons, local fields, phonons or spin–orbit coupling", "program": "dft", "known_error": "We have no test on magnets, and in our tests on 54 other crystals with direct gaps over 1.2 eV, it missed the refractive index measured below the gap by 3% on average."}, "notes": ["In a magnet one shift for all transitions is crude, and those within an ion's own shell, which colour many such crystals, are missing. Its magnetic order, with its orbitals, has less symmetry than the given structure, and so adds to any difference between polarisations. Domains, or warmth, would average that part out. Local fields would lower the index and the absorption most for light polarised perpendicular to its layers. In our tests on four layered semiconductors, that index less the one within the layers was 0.2 to 0.6 too high, so a large birefringence may be half the real one, and a small one many times too small or of the wrong sign. If p, d or f levels of I form a band edge, spin–orbit coupling mixes them, which can brighten a weak or forbidden transition, though not one that parity forbids, and can shrink the spread between polarisations.", "The onsets share the error of HSE06's gap. In our tests on 44 magnetic insulators of 3d metals, HSE06 missed the measured gap, mostly an edge of absorption, by 0.7 eV on average, and was usually too wide.", "The remaining notes are on the crystal's structure and ground state.", "In our tests on five chlorides and bromides, the gap in r²SCAN with a U was up to 1.5 eV too narrow.", "r²SCAN+U+rVV10 can choose the wrong magnetic order, or give one to a crystal that really has none."], "caution": "Some of these results are doubtful; see the notes after them.", "structure": {"cell": {"a": 4.082, "b": 7.043, "c": 13.564}, "sites": [["Ti", "2a", 0, -0.079, 0], ["Ti", "2a", 0, 0.5972, 0.4979], ["I", "2a", 0, 0.2535, 0.3755], ["I", "2a", 0, 0.5803, 0.1233], ["I", "2a", 0, 0.9233, 0.6294], ["Cl", "2a", 0, 0.2433, 0.9081]], "relaxed_in": "r²SCAN+U+rVV10 (U = 1.4 eV on Ti)", "starting_structure": "a calculated one from the Open Quantum Materials Database"}, "values": {"refractive_index_at_long_wavelengths": 2.08, "electronic_permittivity": 4.32, "refractive_index_at_589_nm": 2.17, "refractive_index_at_589_nm_by_polarisation": {"along a": 2.2, "along b": 2.22, "along c": 2.09}, "birefringence_at_long_wavelengths": 0.091, "birefringence_at_589_nm": 0.147, "abbe_number": null, "onset_of_direct_absorption_at_1_per_μm_eV": 2.65, "onset_above_band_gap_eV": 0.14, "onset_of_direct_absorption_at_10_per_μm_eV": 4.45, "direct_absorption_at_589_nm_per_μm": 0, "efficiency_of_an_ideal_solar_cell_0.5_μm_thick_by_direct_absorption_percent": 8.2}, "ground_state": {"method": "r²SCAN+U+rVV10", "program": "dft", "energy_above_hull_meV_per_atom": 27, "magnetic_order": "antiferromagnetic"}, "notes_on_the_results": {"notes": ["Every transition is moved up by 0.49 eV, which makes the least direct gap 2.63 eV, as in HSE06. The band gap in HSE06 is 2.50 eV, and without phonons nothing is absorbed between the two.", "The transition across r²SCAN+U+rVV10's least direct gap is weak: its Kane energy 2|p|²/m is 0.03 eV, as a mean over polarisations (0.01 along a, 0.09 along b and 0.00 along c). That is summed over the 2 transitions within about 0.03 eV of the lowest. The first transition at that point whose mean Kane energy is 1 eV or more lies 2.99 eV higher.", "Some polarisation reaches 1 per μm at 2.63 eV, and at 3.51 eV all of them do, a spread of 0.88 eV. By axis, it is first reached at 2.65 eV along a, 2.63 eV along b and 3.51 eV along c. In between, the strongest absorption falls back to 0.13 per μm, at 3.26 eV.", "Up to 10 eV, the mean ε₂, smoothed by 0.1 eV, has peaks of 0.71 at 2.8 eV, 0.93 at 3.7 eV, 6.0 at 6.2 eV and 6.5 at 8.5 eV.", "The mean index rises by 0.1219 from 656 to 486 nm, for an Abbe number of 9.6, which doesn't count, since the crystal absorbs at or near those wavelengths.", "Sunlight (AM1.5G) offers 6.1 mA/cm² above the band gap of 2.50 eV, of which a film 500 nm thick on a mirror, with no reflection at its front, absorbs 4.1 by direct transitions. With only the radiative loss of a perfect absorber with that gap, a film's efficiency would be 8.2%.", "The order of its spins splits polarisations that the given structure makes alike, so the spread of the onsets is unsure, and the birefringence may owe something to that order.", "The remaining notes are on the crystal's structure and ground state.", "The crystal's relaxation moved far from the starting structure.", "In its magnetic order, a distortion shifts atoms by up to 0.02 Å, which is averaged out in the structure that is given."]}, "run_times": {"this_property": ["HSE06 single point with band energies, 2 runs (24 atoms, 12 k-points, bands at 8 k-points, spin-polarised): 3.3 to 3.6 min each on 32 vCPUs (Intel Xeon).", "PBEsol+U single point, 2 runs (24 atoms, 4 k-points, spin-polarised): 25 to 33 s each on 4 vCPUs (Intel Xeon).", "PBEsol+U search for the lowest filling of the orbitals (24 atoms, 4 k-points, spin-polarised, light settings): 3.7 min on 4 vCPUs (Intel Xeon).", "r²SCAN+U+rVV10 single point with independent-particle optics (24 atoms, 48 k-points, 24-point k-mesh for the optics, 338 bands, k·p interpolation between the k-points, spin-polarised): 1.7 min on 16 vCPUs (AMD EPYC).", "r²SCAN+U+rVV10 single point with independent-particle optics (24 atoms, 48 k-points, 1 k-point for the optics, 87 empty bands, spin-polarised): 5.0 min on 16 vCPUs (Intel Xeon).", "Together these used 5.8 vCPU-hours."]}}